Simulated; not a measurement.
{"formula": "CaSeO4", "space_group": "P2_1/c", "property": "electric field gradients and quadrupole couplings", "method": {"name": "r²SCAN", "program": "dft", "known_error": "In our tests on 74 crystals, 83 quadrupole couplings of various elements lay typically 10% from the measured ones, and within 25% four times in five, though small ones can be far off."}, "notes": ["The gradients are for atoms at rest. Vzz is the tensor's principal value of largest size. A coupling is the size of eQVzz/h, for the isotope's tabulated quadrupole moment Q (Stone, IAEA, INDC(NDS)-0833, 2021). A site's number counts its element's sites in the structure's order.", "The remaining notes are on the crystal's structure and ground state.", "A real form can lie above another if it is made at high pressure or temperature. DFT can also misrank two forms, as r²SCAN puts rutile above anatase, and hcp Co above bcc.", "The gap in r²SCAN is typically 20 to 30% too narrow, by our tests."], "caution": "The crystal's structure or ground state is in some doubt; see the notes after the results.", "structure": {"cell": {"a": 6.691, "b": 7.088, "c": 8.316, "beta": 127.12}, "sites": [["Ca", "4e", 0.1876, 0.149, 0.2788], ["Se", "4e", 0.3107, 0.6621, 0.195], ["O", "4e", 0.1197, 0.6546, 0.607], ["O", "4e", 0.1772, 0.5008, 0.2438], ["O", "4e", 0.3432, 0.6018, 0.0208], ["O", "4e", 0.3993, 0.2095, 0.1131]], "relaxed_in": "r²SCAN", "starting_structure": "a calculated one from the Materials Project"}, "values": {"sites": {"Ca": {"Vzz_1e21_V_per_m2": 2.22, "asymmetry": 0.18, "isotope": "43Ca", "quadrupole_coupling_size_MHz": 2.19, "highest_NQR_line_MHz": 0.467}, "Se": {"Vzz_1e21_V_per_m2": -1.01, "asymmetry": 0.68}, "O1": {"Vzz_1e21_V_per_m2": 16.7, "asymmetry": 0.14, "Vzz_axis": "towards a neighbouring Se", "isotope": "17O", "quadrupole_coupling_size_MHz": 10.3, "highest_NQR_line_MHz": 3.09}, "O2": {"Vzz_1e21_V_per_m2": 17.3, "asymmetry": 0.13, "Vzz_axis": "towards a neighbouring Se", "isotope": "17O", "quadrupole_coupling_size_MHz": 10.7, "highest_NQR_line_MHz": 3.2}, "O3": {"Vzz_1e21_V_per_m2": 16.8, "asymmetry": 0.05, "Vzz_axis": "towards a neighbouring Se", "isotope": "17O", "quadrupole_coupling_size_MHz": 10.4, "highest_NQR_line_MHz": 3.11}, "O4": {"Vzz_1e21_V_per_m2": 17.5, "asymmetry": 0.04, "Vzz_axis": "towards a neighbouring Se", "isotope": "17O", "quadrupole_coupling_size_MHz": 10.8, "highest_NQR_line_MHz": 3.25}}}, "ground_state": {"method": "r²SCAN", "program": "dft", "energy_above_hull_meV_per_atom": 8, "magnetic_order": "none"}, "notes_on_the_results": {"notes": ["By Löwdin's projections, O2's p orbital along the axis of Vzz holds 1.37 electrons, and the two across it 1.80 each on average; O3's p orbital along the axis of Vzz holds 1.38 electrons, and the two across it 1.80 each on average; O4's p orbital along the axis of Vzz holds 1.37 electrons, and the two across it 1.80 each on average. These counts move charge from anions to cations, so they compare only between sites with like neighbours, and to about 0.03 electron. In our tests such counts followed large changes of a gradient, but not always those of about 10%.", "The remaining notes are on the crystal's structure and ground state.", "The crystal lies 8 meV per atom above another structure of this formula, one from the Materials Project in space group Cmce."]}, "run_times": {"this_property": ["r²SCAN single point with electric field gradients (24 atoms, 126 k-points): 10 s on 16 vCPUs (AMD EPYC).", "r²SCAN single point (24 atoms, 126 k-points): 16 s on 16 vCPUs (AMD EPYC).", "Together these used 6.9 vCPU-minutes."]}}